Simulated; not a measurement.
{"formula": "MgGeF4", "space_group": "C2", "property": "effective masses", "method": {"name": "r²SCAN+rVV10 without spin–orbit coupling or phonons, as the bare bands' conductivity masses, averaged over each edge's carriers at 300 K", "program": "The DFT code and BoltzTraP2 26.3.1", "known_error": "We have no test on bands as narrow as its holes', whose masses depend strongly on the functional, and whose real carriers often hop as small polarons, while in our tests the electrons' masses of 12 semiconductors were 8% off HSE06's."}, "notes": ["The layers lie in the bc plane.", "A carrier's mass is the harmonic mean over directions.", "The distance to the next band is the least at one k-point, among the states within 0.1 eV of the edge.", "The remaining notes are on the crystal's structure and ground state.", "The gap of a halide in r²SCAN+rVV10 is typically 25 to 35% too narrow, by our tests."], "values": {"electron_mass_mₑ": 1.9, "electron_masses_by_direction_mₑ": {"along b": 0.95, "at 4° from c": 2.1, "at 4° from the normal to the bc plane": 18}, "electron_mass_within_layers_mₑ": 1.3, "electron_density_of_states_mass_mₑ": 2.8, "effective_density_of_conduction_states_at_300_K_per_cm3": 1.2e+20, "conduction_bottom_at": "Γ", "distance_to_the_next_conduction_band_eV": 0.65, "hole_mass_mₑ": 3.0, "hole_masses_by_direction_mₑ": {"along b": 1.4, "at 17° from c": 4.5, "at 17° from the normal to the bc plane": 15}, "hole_mass_within_layers_mₑ": 2.2, "hole_density_of_states_mass_mₑ": 4.4, "effective_density_of_valence_states_at_300_K_per_cm3": 2.3e+20, "valence_top_at": "Γ", "distance_to_the_next_valence_band_eV": 0.69}, "structure": {"cell": {"a": 13.432, "b": 5.554, "c": 4.689, "beta": 110.22}, "sites": [["Mg", "2a", 0, 0, 0], ["Mg", "2b", 0, 0.4521, 0.5], ["Ge", "4c", 0.1938, 0.8059, 0.6624], ["F", "4c", 0.0592, 0.7438, 0.3224], ["F", "4c", 0.063, 0.2302, 0.3086], ["F", "4c", 0.1321, 0.9841, 0.8923], ["F", "4c", 0.1454, 0.5323, 0.8095]], "relaxed_in": "r²SCAN+rVV10", "starting_structure": "a calculated one from the Alexandria database"}, "ground_state": {"method": "r²SCAN+rVV10", "program": "dft", "energy_above_hull_meV_per_atom": 92, "magnetic_order": "none"}, "notes_on_the_results": {"notes": ["The remaining notes are on the crystal's structure and ground state.", "The crystal's relaxation began in space group P1 with 12 atoms in the primitive cell, and ended within 0.03 Å of the higher symmetry of space group C2."]}, "run_times": {"this_property": ["r²SCAN+rVV10 single point with band energies, 5 runs (12 atoms, 72 k-points): from 12 s (bands at 166 k-points) to 17 s (bands at 320 k-points) on 16 vCPUs (AMD EPYC), summing to 71 s.", "BoltzTraP2, band interpolation and Boltzmann transport (12 atoms, 3 bands, 698 irreducible k-points): 11 s on 4 vCPUs (AMD EPYC).", "Together these used 20 vCPU-minutes."]}}